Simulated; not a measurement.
{"subject": "Zn₂SnO₄ with Ce on 3.12% of the Zn sites (7.7×10²⁰ cm⁻³)", "series": ["Dopants on 3.12% of the Zn sites of Zn₂SnO₄ (7.7×10²⁰ cm⁻³)", "Ce on Zn in Zn₂SnO₄"], "host": {"name": "Zn₂SnO₄", "space_group": "P4_122", "conventional_vectors_ang": {"a": [6.133, 0.0, 0.0], "b": [0.0, 6.133, 0.0], "c": [0.0, 0.0, 8.615]}, "about": "Its lattice was relaxed beforehand in our DFT code, with r²SCAN. It's an inverse spinel with its octahedral Zn and Sn ordered.", "conduction_edge_at": "Γ", "valence_edge_at": "0.56 of the way from Γ to Z"}, "cell": {"about": "One neutral dopant in a periodic cell with the undoped lattice, so the dopants form an ordered array, all of them substitutional, with no pairs, clusters or compensating defects. It doesn't show whether so much can be dissolved, or how much of it would be active in a real sample. In particular, one neutral dopant can't form a negative DX centre by taking another's electron.", "formula": "Zn31Sn16O64Ce", "nearest_dopants_apart_ang": 12.2, "vectors_ang": [[6.133, 6.133, 8.615], [6.133, -6.133, -8.615], [-6.133, 6.133, -8.615]]}, "structure": {"method": "r²SCAN in VASP 6.6.1 (our patched build), on a k-mesh of 3×3×3, through Γ, with our own optimiser. PBEsol first relaxed 12 starts with no symmetry in a cell of 56 atoms: the dopant on each of the 2 distinct sites, and on the best one or two, with its neighbours moved out or in, with a bond broken in either of two ways, and shaken. r²SCAN then relaxed the lowest few there, each with the symmetry that it nearly had, and the best once more with no symmetry and a bond stretched. That search was repeated in a cell of 28 atoms, where free electrons cost more, and its best form, if new, was tried too. The lowest, and up to five others that might be lower at this concentration, were then relaxed in this cell. A form with less symmetry is taken only if it's lower by about 0.03 eV. In r²SCAN, a dopant whose valence differs from the replaced atom's began with a moment, and unless one is given lost it, or was lower without it. A hybrid's own relaxation, which wasn't run, might trap a carrier that this leaves free.", "known_error": "The search can miss a lower form for a dopant with two or more spare electrons. ", "site": "Zn 4c, beside 4 O", "point_group": "2", "keeps_the_site's_symmetry": true, "dopant's_move_ang": 0.04, "bonds_ang": ["O 2.183", "O 2.183", "O 2.223", "O 2.223"], "moment_bohr_magnetons": 0.95, "the_replaced_atom's_bonds_ang": ["O 1.973", "O 1.973", "O 2.016", "O 2.016"], "atoms_near_the_dopant_ang": ["Ce 0.000 0.000 0.000", "O 0.022 -1.775 1.270", "O -1.775 0.022 -1.270", "O 1.832 0.015 -1.259", "O 0.015 1.832 1.259", "O 2.990 -1.587 1.032", "O -1.587 2.990 -1.031", "O -1.448 0.059 3.244", "O 0.059 -1.448 -3.244", "O 2.989 1.660 0.979", "O 1.660 2.990 -0.979", "Zn -1.568 -3.015 1.115", "Zn -3.015 -1.568 -1.115", "O 1.382 0.075 3.307", "O 0.075 1.382 -3.307", "O -1.580 -3.070 -1.013", "O -3.070 -1.580 1.013", "Sn 1.582 -3.067 1.132", "Sn -3.067 1.582 -1.132", "Zn -1.561 -0.170 -3.303", "Zn -0.170 -1.561 3.303", "O 1.668 -3.113 -0.958", "O -3.113 1.668 0.958", "Sn 1.598 -0.099 -3.315", "Sn -0.099 1.598 3.316", "Zn 3.060 0.031 2.174", "Zn 0.031 3.060 -2.174", "Sn 3.230 1.569 -1.102", "Sn 1.569 3.230 1.102", "Zn 3.264 -1.538 -1.084", "Zn -1.538 3.264 1.084", "Zn 0.036 -3.110 -2.159", "Zn -3.110 0.036 2.159"], "notes": ["The run for its stress leaves a force of 0.17 eV/Å, so its structure is uncertain. That run and the bands' may have filled the dopant's orbitals otherwise than the relaxation, so its strain and levels are uncertain too."]}, "lattice_strain": {"method": "r²SCAN in VASP 6.6.1 (our patched build): the doped cell's stress, less the undoped cell's and corrected for the plane waves' cutoff and the forces left on its atoms, over the host's stiffness. This is the strain that would free the cell, to first order, averaged over the dopant's orientations. It includes the free carriers' own effect. The bands below are at the undoped lattice, and the gap's further change is the undoped host's under this strain, in r²SCAN.", "known_error": "Against measured lattices, for 17 dopants in Si, Ge, diamond, GaAs, GaSb and two oxides, the median error in the strain over the dopants' density was 0.25 Å³, or 9%, with every sign right, which passed our check. In those oxides, Nb's in SrTiO₃ was 1% too large, and Sn's in In₂O₃ 37% too small. It has no layered host.", "mean_linear_strain_percent": 0.534, "by_axis_percent": {"across c": 0.525, "along c": 0.551}, "linear_strain_over_the_dopants'_density_ang3": 6.92, "gap's_further_change_eV": -0.067}, "bands": {"method": "Each method is a self-consistent run in VASP 6.6.1 (our patched build) on the structure above, with a Gaussian smearing of 0.08 eV and no spin–orbit coupling. Our own script unfolds its orbitals by projecting them on the host's Bloch states. A doped cell's band edge is where most of the weight of the host's edge state has gone, so the dopant's own states may lie in the gap beyond it. Where the dopant splits degenerate states, an edge or valley is the mean of those that fold onto one k-point of the cell. Changes are from the same cell with no dopant, and an edge's own shift is against the mean potential at the cores of the host's atoms beyond the dopant's neighbours. A share on an atom is that of the weight within all the atoms' spheres. Carriers count as free where over half of their orbital (or 35%, if that gives a whole number of them) lies on the host's few states nearest the edge, or nearly all on its nearest dozen, and the edge itself holds some. Two filled orbitals that share one such state evenly count as one. The plane waves reach 430 eV, with the PAW files Ce_GW, O_GW, Sn_d and Zn_GW. The undoped host's Fermi surface for that many carriers comes from fine k-meshes of its primitive cell, in the same method, at 0 K, and gives the rigid bands' values. The unfolded band's shift and slope at one pair of k-points then give the values with the dopant, and those with the same carriers in a uniform background in its place. Those points lie away from the array's Bragg planes, on HSE06's surface for the nearest of 0.5, 1, 2 or 3 carriers in the cell. An ordered array also slows an orbital just by mixing in the host's states that it folds nearby, as a random alloy wouldn't. So the slope is divided by that which the same mixture of up to 14 of the nearest would have in the rigid bands. The Fermi level and the edges keep the array's repulsion between those states, except among nearly level ones, whose mean is taken. The optical mass is ne²/ε₀ωp², with ωp unscreened, so a measured plasma edge lies lower by about √ε∞. It has no enhancement by phonons. None of these functionals has the carriers' dynamical screening, which narrows a real doped crystal's gap, and only the hybrid has part of their exchange. The absorption edge is the lowest vertical transition that the carriers don't block, whether or not it's allowed, with no excitons or band tails. The band that holds no carriers is taken to shift as its edge does. The array folds host states near the conduction edge onto each other, and the dopant's self-consistent potential mixes them. The scattering potential is the root-mean-square matrix element between those that first become nearly level, about 1.11 eV from the edge and 0.63 Å⁻¹ apart, times the cell's volume. Where a second band is nearly level at the same wavevector, the mean includes the element with it too, which may be zero by symmetry. In the Born approximation the rate of scattering between them goes as its square. It isn't a mobility, and says nothing of scattering between other states. It's left out where the dopant mixes them strongly with further levels. Levels are from the doped cell's valence edge, and their ranges are over the k-points that were run. The dopant's own are the states with over a quarter of their weight on it, within the energies that were looked at.", "known_error": "The masses missed our check against measured plasma energies: for 10 pairs of host and dopant, HSE06's median error was 32%, and the meta-GGAs' 19 to 34%. In HSE06, Mo in In₂O₃ got no mass, and counts as a miss. P in Ge was within 1%, Sn in In₂O₃ about 10% too light, C in GaAs 45% too heavy, and Nb in SrTiO₃ 65% too light. Two labs' masses for Al in ZnO themselves differ by a factor of 1.8. The rise of the absorption edge, or of the Fermi level over the valence edge, missed our check: for 10 donors in oxides and GaN, HSE06's was always above the measured one, by a median of 0.24 eV, or 82%, and the meta-GGAs' by 0.23 to 0.29 eV. It had the right order in 39 of the 41 pairs of one lab's samples that differ by over 0.05 eV. The gap's narrowing by carriers missed our check: for Si in β-Ga₂O₃ and Zn in GaAs, HSE06 gave only about 12% of that inferred from measurements, and the meta-GGAs about 5%. Which of a dopant's carriers are bound, and its own levels, weren't checked against measurements, and one dopant in a cell can't be a mixture of charge states. Mo on 6.25% of In₂O₃'s In sites has no free electrons here in HSE06, though measured Mo-doped films have 2 to 5×10²⁰ cm⁻³. In our tests on F in ZnO and Al in Si, a cutoff of 620 eV with finer grids moved the meta-GGAs' change of gap, Fermi level and mass by at most 1%. For Al in 54 atoms of Si, a finer k-mesh moved HSE06's by 3%, 1% and under 1%. The array's shape matters. For 147 dopants in two shapes of cell, scaled to one concentration, r²SCAN's change of gap differed by a median of 0.012 eV (28% of it), and for one in ten by over 0.04 eV, or more than its own size. Between two shapes of cell, for 120 donors and acceptors in r²SCAN, the dopant's effect on the Fermi level differed by a median of 0.006 eV (2% of its depth), and for one in ten by over 0.04 eV (9%). Its effect on the mass differed by under 4% of the mass for nine in ten. ", "r²SCAN, a meta-GGA": {"k_mesh": "3×3×3, through Γ", "spin": "It was started with a moment, and the array's moments are all parallel. An edge's level is the two spins' mean.", "outcome": "Each dopant gives 1 free electron to the host's conduction band, or 7.7×10²⁰ cm⁻³.", "moment_bohr_magnetons": {"cell": 0.95, "in_the_dopant's_sphere": 0.85, "in_its_neighbours'": -0.03}, "undoped_gap_eV": 2.006, "gap_change_eV": 0.072, "conduction_edge": {"shift_eV": 0.036, "weight_kept_percent": 95, "on_the_dopant_percent": 0.6, "minority_spin_over_majority_eV": 0.004}, "valence_edge": {"shift_eV": -0.036, "weight_kept_percent": 97, "on_the_dopant_percent": 0.1, "minority_spin_over_majority_eV": 0.0}, "free_electrons": {"with_the_dopant": {"fermi_level_above_the_conduction_edge_eV": 0.937, "fermi_level_above_the_valence_edge_eV": 3.016, "absorption_edge's_rise_eV": 1.002, "optical_mass_in_electron_masses": 0.407, "unscreened_plasma_energy_eV": 1.62}, "undoped_in_a_uniform_background": {"gap_change_eV": -0.01, "fermi_level_above_the_conduction_edge_eV": 0.969, "absorption_edge's_rise_eV": 0.952, "optical_mass_in_electron_masses": 0.398, "unscreened_plasma_energy_eV": 1.64}, "undoped_with_rigid_bands": {"fermi_level_above_the_conduction_edge_eV": 0.966, "absorption_edge's_rise_eV": 0.959, "optical_mass_in_electron_masses": 0.399, "optical_mass_by_axis": {"across c": 0.396, "along c": 0.403}, "unscreened_plasma_energy_eV": 1.63, "states_at_the_fermi_level_per_eV_cm3": 1.5e+21}, "rigid_bands'_change_with_spin_orbit_coupling": {"fermi_level's_depth_eV": 0.0, "optical_mass_percent": 0}}, "band_at_the_fermi_surface": {"slope_over_the_undoped_band's": 0.98, "with_only_the_seven_nearest_put_down_to_the_array": 0.98, "with_the_array's_own_slowing": 0.97, "weight_kept_percent": 95, "on_the_dopant_percent": 1.4, "mostly_in_its_shell": "f", "on_the_replaced_atom_when_undoped_percent": 1.0}, "scattering_potential_for_electrons_eV_ang3": 42.0, "dopant's_own_levels": [{"shell": "f", "lies": "in the conduction band", "spin": "majority", "mean_eV": 2.79, "range_eV": [2.78, 2.79], "filled_percent": 95, "on_the_dopant_percent": 97}, {"shell": "f", "lies": "in the conduction band", "spin": "majority", "mean_eV": 3.88, "range_eV": [3.64, 3.98], "filled_percent": 0, "on_the_dopant_percent": 91}, {"shell": "f", "lies": "in the conduction band", "spin": "majority", "mean_eV": 4.54, "range_eV": [4.31, 4.69], "filled_percent": 0, "on_the_dopant_percent": 85}, {"shell": "f", "lies": "in the conduction band", "spin": "minority", "mean_eV": 4.65, "range_eV": [4.41, 4.88], "filled_percent": 0, "on_the_dopant_percent": 83}, {"shell": "f", "lies": "in the conduction band", "spin": "minority", "mean_eV": 5.44, "range_eV": [5.41, 5.55], "filled_percent": 0, "on_the_dopant_percent": 66}], "energies_looked_at_eV": [-1.1, 5.6], "notes": ["The dopant's effect on the Fermi level's depth is uncertain. Against the uniform background it's -0.03 eV by the sampled k-points, but -0.00 eV by the two cells' own k-meshes, of a depth of 0.94 eV."]}, "TASK, a meta-GGA made for band gaps": {"k_mesh": "3×3×3, through Γ", "spin": "It was started with a moment, and the array's moments are all parallel. An edge's level is the two spins' mean.", "outcome": "Each dopant gives 1 free electron to the host's conduction band, or 7.7×10²⁰ cm⁻³.", "moment_bohr_magnetons": {"cell": 0.98, "in_the_dopant's_sphere": 0.93, "in_its_neighbours'": -0.04}, "undoped_gap_eV": 2.894, "gap_change_eV": 0.052, "conduction_edge": {"shift_eV": 0.014, "weight_kept_percent": 96, "on_the_dopant_percent": 0.5, "minority_spin_over_majority_eV": 0.006}, "valence_edge": {"shift_eV": -0.039, "weight_kept_percent": 97, "on_the_dopant_percent": 0.1, "minority_spin_over_majority_eV": 0.0}, "free_electrons": {"with_the_dopant": {"fermi_level_above_the_conduction_edge_eV": 0.864, "fermi_level_above_the_valence_edge_eV": 3.81, "absorption_edge's_rise_eV": 0.906, "optical_mass_in_electron_masses": 0.424, "unscreened_plasma_energy_eV": 1.58}, "undoped_in_a_uniform_background": {"gap_change_eV": -0.028, "fermi_level_above_the_conduction_edge_eV": 0.893, "absorption_edge's_rise_eV": 0.855, "optical_mass_in_electron_masses": 0.414, "unscreened_plasma_energy_eV": 1.6}, "undoped_with_rigid_bands": {"fermi_level_above_the_conduction_edge_eV": 0.888, "absorption_edge's_rise_eV": 0.878, "optical_mass_in_electron_masses": 0.416, "optical_mass_by_axis": {"across c": 0.414, "along c": 0.421}, "unscreened_plasma_energy_eV": 1.6, "states_at_the_fermi_level_per_eV_cm3": 1.6e+21}}, "band_at_the_fermi_surface": {"slope_over_the_undoped_band's": 0.98, "with_only_the_seven_nearest_put_down_to_the_array": 0.98, "with_the_array's_own_slowing": 0.97, "weight_kept_percent": 95, "on_the_dopant_percent": 1.3, "mostly_in_its_shell": "f", "on_the_replaced_atom_when_undoped_percent": 1.0}, "scattering_potential_for_electrons_eV_ang3": 48.0, "dopant's_own_levels": [{"shell": "f", "lies": "in the conduction band", "spin": "majority", "mean_eV": 3.55, "range_eV": [3.55, 3.55], "filled_percent": 98, "on_the_dopant_percent": 99}, {"shell": "f", "lies": "in the conduction band", "spin": "majority", "mean_eV": 4.64, "range_eV": [4.37, 4.88], "filled_percent": 0, "on_the_dopant_percent": 89}, {"shell": "f", "lies": "in the conduction band", "spin": "minority", "mean_eV": 5.36, "range_eV": [5.16, 5.65], "filled_percent": 0, "on_the_dopant_percent": 81}, {"shell": "f", "lies": "in the conduction band", "spin": "minority", "mean_eV": 5.96, "range_eV": [5.92, 6.07], "filled_percent": 0, "on_the_dopant_percent": 69}], "energies_looked_at_eV": [-1.1, 6.4], "notes": ["The dopant's effect on the Fermi level's depth is uncertain, as another method's note shows."]}, "LAK, a meta-GGA made for gaps and bonding": {"k_mesh": "3×3×3, through Γ", "spin": "It was started with a moment, and the array's moments are all parallel. An edge's level is the two spins' mean.", "outcome": "Each dopant gives 1 free electron to the host's conduction band, or 7.7×10²⁰ cm⁻³.", "moment_bohr_magnetons": {"cell": 1.0, "in_the_dopant's_sphere": 0.99, "in_its_neighbours'": -0.03}, "undoped_gap_eV": 2.267, "gap_change_eV": 0.08, "conduction_edge": {"shift_eV": 0.045, "weight_kept_percent": 95, "on_the_dopant_percent": 0.6, "minority_spin_over_majority_eV": 0.005}, "valence_edge": {"shift_eV": -0.035, "weight_kept_percent": 97, "on_the_dopant_percent": 0.1, "minority_spin_over_majority_eV": 0.0}, "free_electrons": {"with_the_dopant": {"fermi_level_above_the_conduction_edge_eV": 0.917, "fermi_level_above_the_valence_edge_eV": 3.264, "absorption_edge's_rise_eV": 0.99, "optical_mass_in_electron_masses": 0.407, "unscreened_plasma_energy_eV": 1.62}, "undoped_in_a_uniform_background": {"gap_change_eV": -0.004, "fermi_level_above_the_conduction_edge_eV": 0.947, "absorption_edge's_rise_eV": 0.937, "optical_mass_in_electron_masses": 0.399, "unscreened_plasma_energy_eV": 1.63}, "undoped_with_rigid_bands": {"fermi_level_above_the_conduction_edge_eV": 0.945, "absorption_edge's_rise_eV": 0.939, "optical_mass_in_electron_masses": 0.399, "optical_mass_by_axis": {"across c": 0.398, "along c": 0.403}, "unscreened_plasma_energy_eV": 1.63, "states_at_the_fermi_level_per_eV_cm3": 1.5e+21}}, "band_at_the_fermi_surface": {"slope_over_the_undoped_band's": 0.98, "with_only_the_seven_nearest_put_down_to_the_array": 0.98, "with_the_array's_own_slowing": 0.97, "weight_kept_percent": 96, "on_the_dopant_percent": 1.3, "mostly_in_its_shell": "f", "on_the_replaced_atom_when_undoped_percent": 1.1}, "scattering_potential_for_electrons_eV_ang3": 44.0, "dopant's_own_levels": [{"shell": "f", "lies": "in the conduction band", "spin": "majority", "mean_eV": 2.94, "range_eV": [2.94, 2.94], "filled_percent": 100, "on_the_dopant_percent": 98}, {"shell": "f", "lies": "in the conduction band", "spin": "majority", "mean_eV": 4.32, "range_eV": [4.2, 4.42], "filled_percent": 0, "on_the_dopant_percent": 92}, {"shell": "f", "lies": "in the conduction band", "spin": "majority", "mean_eV": 4.91, "range_eV": [4.78, 4.99], "filled_percent": 0, "on_the_dopant_percent": 75}, {"shell": "f", "lies": "in the conduction band", "spin": "minority", "mean_eV": 5.26, "range_eV": [4.91, 5.44], "filled_percent": 0, "on_the_dopant_percent": 86}, {"shell": "f", "lies": "in the conduction band", "spin": "majority", "mean_eV": 5.31, "range_eV": [5.25, 5.39], "filled_percent": 0, "on_the_dopant_percent": 90}], "energies_looked_at_eV": [-1.1, 5.8], "notes": ["The dopant's effect on the Fermi level's depth is uncertain, as another method's note shows."]}, "no_result": {"HSE06": "It wasn't run in this cell."}, "agreement": "The methods agree on the number of free carriers. At the undoped lattice the gap widens in r²SCAN, TASK and LAK. Against the rigid bands', the optical mass changes by no more than 8% in r²SCAN, TASK and LAK."}, "run_times": ["PBEsol relaxation of a doped cell in VASP, 19 runs (28 to 56 atoms): 171 to 3,440 s each on 8 vCPUs (AMD EPYC, Intel Xeon).", "r²SCAN relaxation of a doped cell in VASP, 12 runs (28 to 112 atoms): 1,219 to 16,703 s each on 32 vCPUs (AMD EPYC, Intel Xeon).", "r²SCAN bands of the doped cell in VASP (112 atoms): 9,320 s on 32 vCPUs (Intel Xeon).", "r²SCAN bands of the undoped cell in VASP (112 atoms): 1,622 s on 32 vCPUs (AMD EPYC).", "r²SCAN bands of the undoped cell with carriers in a uniform background in VASP (112 atoms): 1,968 s on 32 vCPUs (AMD EPYC).", "TASK bands of the doped cell in VASP (112 atoms): 9,243 s on 32 vCPUs (Intel Xeon).", "TASK bands of the undoped cell in VASP (112 atoms): 1,733 s on 32 vCPUs (Intel Xeon).", "TASK bands of the undoped cell with carriers in a uniform background in VASP (112 atoms): 1,496 s on 32 vCPUs (Intel Xeon).", "LAK bands of the doped cell in VASP (112 atoms): 6,221 s on 32 vCPUs (Intel Xeon).", "LAK bands of the undoped cell in VASP (112 atoms): 1,839 s on 32 vCPUs (AMD EPYC).", "LAK bands of the undoped cell with carriers in a uniform background in VASP (112 atoms): 2,019 s on 32 vCPUs (AMD EPYC).", "r²SCAN stress of the doped cell in VASP (112 atoms): 13,511 s on 32 vCPUs (AMD EPYC).", "r²SCAN stress of the undoped cell in VASP (112 atoms): 1,840 s on 32 vCPUs (Intel Xeon)."]}